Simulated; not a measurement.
{"formula": "CsPbScCl6", "space_group": "P312", "property": "orbital make-up of the electronic states", "method": {"name": "r²SCAN+rVV10, with Löwdin's projections of the states", "program": "our DFT code", "known_error": "In our tests on 61 crystals, our DFT code and VASP agreed within 0.05 eV on a centre and 1 point on a share nine times in ten, but another choice of orbitals often changes a share by 10 to 60% of itself, and typically moves a centre by 0.1 eV, or by 0.3 for an early metal's d and 0.7 for a metal's p."}, "notes": ["Our DFT code projects the states on free atoms' orbitals, made orthogonal by Löwdin's method, and our own script averages over energy, so counts and shares are approximate.", "A shell's centre is the mean energy of the middle 80% of its filled states, over all its element's atoms, and its marks are the means around their 10% and 90% points. Its count includes its share of the bonds, so a formally empty shell has one too.", "Energies are from the valence-band top, and states are counted down to −17 eV. A shell may have gaps between its marks, so its centre is a mean and needn't be a level. Weight in a distant band can pull a mark far out, and the centre too.", "The shares of the highest filled and the lowest empty state are means over any states that are degenerate with them. Those within 0.3 eV can differ, since a flatter band nearby can outweigh that state.", "The rest of the states lies in shells that aren't named, such as most elements' outer s, or in no orbital, as between the atoms. Most metals' empty p shells aren't projected on, so their neighbours' counts and shares take in part of that weight.", "The empty d shell of Cs isn't projected on, so the other atoms' shares take in part of that weight.", "The d shell of Sc is wide enough to take in part of the neighbours' states, so its weight in the filled states can be too high.", "These states are calculated without spin–orbit coupling, which would split Cs 5p and Pb 6p.", "The remaining notes are on the crystal's structure and ground state.", "The gap of a halide in r²SCAN+rVV10 is typically 25 to 35% too narrow, by our tests.", "With spin–orbit coupling a gap in r²SCAN+rVV10 is usually too narrow, so it needn't be nearer the real one than the gap without."], "structure": {"cell": {"a": 7.099, "c": 7.287}, "sites": [["Cs", "1a", 0, 0, 0], ["Pb", "1d", "1/3", "2/3", 0.5], ["Sc", "1f", "2/3", "1/3", 0.5], ["Cl", "6l", 0.3917, 0.0399, 0.7018]], "relaxed_in": "r²SCAN+rVV10", "starting_structure": "a calculated one from the Alexandria database"}, "values": {"filled_shells": {"Cs 5p": {"electrons_per_atom": 6.0, "centre_eV": -6.27, "lower_mark_eV": -6.4, "upper_mark_eV": -6.0}, "Pb 6s": {"electrons_per_atom": 2.0, "centre_eV": -5.57, "lower_mark_eV": -7.3, "upper_mark_eV": -0.1}, "Pb 6p": {"electrons_per_atom": 1.2, "centre_eV": null, "lower_mark_eV": null, "upper_mark_eV": -1.5}, "Sc 3d": {"electrons_per_atom": 1.5, "centre_eV": null, "lower_mark_eV": null, "upper_mark_eV": -1.4}, "Cl 3p": {"electrons_per_atom": 5.5, "centre_eV": -1.69, "lower_mark_eV": -2.8, "upper_mark_eV": -0.7}}, "shares_within_0.3_eV_of_the_valence_band_top_percent": {"Cl 3p": 77, "Pb 6s": 19, "Sc 3d": 2, "the rest": 1}, "shares_within_0.3_eV_of_the_conduction_band_bottom_percent": {"Sc 3d": 86, "Cl 3p": 8, "Pb 6p": 2, "the rest": 3}, "shares_of_the_highest_filled_state_percent": {"Cl 3p": 78, "Pb 6s": 19, "Sc 3d": 2, "the rest": 1}, "shares_of_the_lowest_empty_state_percent": {"Sc 3d": 86, "Cl 3p": 6, "Pb 6p": 4, "the rest": 4}}, "ground_state": {"method": "r²SCAN+rVV10", "program": "our DFT code", "energy_above_hull_meV_per_atom": 65, "magnetic_order": "none"}, "notes_on_the_results": {"notes": ["Part of Pb 6p lies far down, among the s bands, which pull its lower mark down to −13.9 eV, and can pull its centre too, which comes out at −4.28 eV, so neither is given as a value.", "Part of Sc 3d lies far down, among the s bands, which pull its lower mark down to −11.0 eV, and can pull its centre too, which comes out at −2.77 eV, so neither is given as a value.", "The highest energy at which Cs 5p holds most of the states is −6.13 eV, and the next band begins 3.05 eV above that."]}, "run_times": {"this_property": ["Our DFT code, r²SCAN+rVV10 single point with density of states (9 atoms, 4×4×4 k-mesh, 648-point k-mesh for the density of states): 29 s on 16 vCPUs (Intel Xeon)."]}}